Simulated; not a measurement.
{"formula": "CaCu2Sb2", "space_group": "I4/mmm", "property": "electric field gradients and quadrupole couplings", "method": {"name": "r²SCAN", "program": "dft", "known_error": "In our tests on 74 crystals, 83 quadrupole couplings of various elements lay typically 10% from the measured ones, and within 25% four times in five, though small ones can be far off."}, "notes": ["The gradients are for atoms at rest. Vzz is the tensor's principal value of largest size. A coupling is the size of eQVzz/h, for the isotope's tabulated quadrupole moment Q (Stone, IAEA, INDC(NDS)-0833, 2021).", "Spin–orbit coupling is left out, which can move the gradients at and beside Sb. In our tests it moved some heavy elements' by next to nothing, and Bi's in Bi₂Se₃ by over half."], "caution": "Some of these results are doubtful; see the notes after them.", "values": {"sites": {"Ca": {"Vzz_1e21_V_per_m2": 0.35, "asymmetry": 0.0, "isotope": "43Ca", "quadrupole_coupling_size_MHz": 0.341, "highest_NQR_line_MHz": 0.073}, "Cu": {"Vzz_1e21_V_per_m2": -0.25, "asymmetry": 0.0, "Vzz_axis": "along c", "isotope": "63Cu", "quadrupole_coupling_size_MHz": 1.3, "highest_NQR_line_MHz": 0.652}, "Sb": {"Vzz_1e21_V_per_m2": 23.3, "asymmetry": 0.0, "isotope": "121Sb", "quadrupole_coupling_size_MHz": 306, "highest_NQR_line_MHz": 91.7}}}, "structure": {"cell": {"a": 4.345, "c": 11.646}, "sites": [["Ca", "2a", 0, 0, 0], ["Cu", "4d", 0, 0.5, 0.25], ["Sb", "4e", 0, 0, 0.3725]], "relaxed_in": "r²SCAN", "starting_structure": "a calculated one from the Open Quantum Materials Database"}, "ground_state": {"method": "r²SCAN", "program": "dft", "energy_above_hull_meV_per_atom": 103, "magnetic_order": "none"}, "notes_on_the_results": {"notes": ["By Löwdin's projections, Cu's d orbitals hold 9.79 electrons, and dxy + dx²−y² − (dxz + dyz)/2 − dz² is 0.00, with z along the axis of Vzz. These counts move charge from anions to cations, so they compare only between sites with like neighbours, and to about 0.03 electron. A positive imbalance makes Vzz more positive, but uneven p orbitals, which aren't counted, often outweigh it.", "At Ca and Sb, a coarser mesh of k-points may change the gradient by up to a quarter, or by 0.04 × 10²¹ V/m² where it is small.", "The remaining notes are on the crystal's structure and ground state.", "Another structure of this formula, one built by analogy with a form of SrCu₂Sb₂, in space group P4/nmm, lies 59 meV per atom below the crystal."]}, "run_times": {"this_property": ["r²SCAN single point with electric field gradients (5 atoms, 4,000 k-points): 16 s on 16 vCPUs (Intel Xeon).", "r²SCAN single point with electric field gradients (5 atoms, 1,728 k-points): 18 s on 4 vCPUs (Intel Xeon).", "r²SCAN single point (5 atoms, 864 k-points): 16 s on 4 vCPUs (Intel Xeon).", "Together these used 6.5 vCPU-minutes."]}}